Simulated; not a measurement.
{"formula": "TlZn2NpBr8", "space_group": "R-3", "property": "effective masses", "method": {"name": "r²SCAN+rVV10 without spin–orbit coupling or phonons, as the bare bands' conductivity masses, averaged over each edge's carriers at 300 K", "program": "The DFT code and BoltzTraP2 26.3.1"}, "notes": ["A carrier's mass is the harmonic mean over directions.", "The distance to the next band is the least at one k-point, among the states within 0.1 eV of the edge.", "A density-of-states mass is that of one band with both spins which would hold as many carriers.", "The moments are held in their order, which a real crystal may have lost at 300 K. Another order, even of nearly the same energy, can halve or double a heavy mass.", "Values are capped at 50 mₑ. A heavier mass is only rough, and the interpolation's noise can make it far too light.", "In reality an actinide's 5f bands are much changed by spin–orbit coupling and by correlation, which are left out, so the figures for any edge that is made of them are only a rough guide.", "Coordinates of k are in the reciprocal axes of the conventional cell.", "The remaining notes are on the crystal's structure and ground state.", "A partly filled 5f shell has several states in r²SCAN, and a calculation can end in one that is up to 0.1 eV per atom above the lowest, with another gap and another ranking of the magnetic orders.", "The ground state's moments on neptunium are the spins alone, without the orbital moments that spin–orbit coupling brings. The real moments on neptunium, and their order, may be quite different, or they may vanish.", "r²SCAN puts the filled 5f levels of neptunium too high and the empty ones too low, so the real gap may be much wider than r²SCAN's, as it was by 1.5 to 2 eV in our tests of three dioxides.", "r²SCAN+rVV10 can choose the wrong magnetic order, or give one to a crystal that really has none."], "caution": "Some of these results are doubtful; see the notes after them.", "values": {"electron_mass_mₑ": "over 50", "electron_masses_by_direction_mₑ": {"in the ab plane": "over 50", "along c": "over 50"}, "electron_density_of_states_mass_mₑ": 16, "effective_density_of_conduction_states_at_300_K_per_cm3": 1.7e+21, "conduction_bottom_at": "Γ", "distance_to_the_next_conduction_band_of_its_spin_eV": 0.1, "distance_to_the_conduction_bottom_of_the_other_spin_eV": 0.79, "hole_mass_mₑ": "over 50", "hole_masses_by_direction_mₑ": {"in the ab plane": "over 50", "along c": "over 50"}, "hole_density_of_states_mass_mₑ": 14, "effective_density_of_valence_states_at_300_K_per_cm3": 1.3e+21, "valence_top_at": "zone-boundary point k = (0, 0, 1.5)", "distance_to_the_next_valence_band_of_its_spin_eV": 0.08, "distance_to_the_valence_top_of_the_other_spin_eV": 0.95}, "structure": {"cell": {"a": 6.681, "c": 29.16}, "sites": [["Tl", "3a", 0, 0, 0], ["Zn", "6c", 0, 0, 0.2566], ["Np", "3b", 0, 0, 0.5], ["Br", "6c", 0, 0, 0.336], ["Br", "18f", -0.0061, 0.3108, 0.1075]], "relaxed_in": "r²SCAN+rVV10", "starting_structure": "a calculated one from the Alexandria database"}, "ground_state": {"method": "r²SCAN+rVV10", "program": "dft", "energy_above_hull_meV_per_atom": 73, "magnetic_order": "ferromagnetic", "kind_of_order_is_decided_in_this_method": false}, "notes_on_the_results": {"notes": ["Electrons, whose edge lies at Γ: 250 mₑ in the ab plane and 280 along c, with a harmonic mean of 260. Their density-of-states mass, that of one band with both spins which would hold as many carriers as all their valleys do, is 16.4 mₑ. At the edge's own wavevector, the next band of its spin lies 0.16 eV higher. Among the states within 0.1 eV of the edge, that vertical distance falls to about 0.10 eV. The other spin's edge lies about 0.79 eV higher.", "Holes, whose edge lies at the zone-boundary point k = (0, 0, 1.5): 210 mₑ in the ab plane and 53 along c, with a harmonic mean of 110. Their density-of-states mass, that of one band with both spins which would hold as many carriers as all their valleys do, is 14.1 mₑ. At the edge's own wavevector, the next band of its spin lies 0.10 eV lower. Among the states within 0.1 eV of the edge, that vertical distance falls to about 0.08 eV. The other spin's edge lies about 0.95 eV lower.", "HSE06 puts the conduction bottom at zone-boundary point k = (0, 0.5, 1), so the electrons' masses may differ from these.", "The gap of these bands, 1.91 eV, is well under HSE06's, 3.80, so their edges may be other states than the real ones, or have other shapes.", "The remaining notes are on the crystal's structure and ground state.", "The magnetic order is undecided, since the lowest states are too close to rank with confidence."], "on_the_method": {"known_error": "We have no test on magnets or on bands as narrow as its electrons' and holes', whose masses depend strongly on the functional, and whose real carriers often hop as small polarons."}}, "run_times": {"this_property": ["r²SCAN+rVV10 single point with band energies, 4 runs (12 atoms, 128 k-points, spin-polarised): from 62 s (bands at 35 k-points) to 2.5 min (bands at 320 k-points) on 16 vCPUs (Intel Xeon), summing to 6.9 min.", "BoltzTraP2, band interpolation and Boltzmann transport (12 atoms, 7 bands, 38 irreducible k-points): 5 s on 4 vCPUs (Intel Xeon).", "Together these used 1.8 vCPU-hours."]}}